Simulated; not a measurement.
{"formula": "RbAgSnCl6", "space_group": "P-31c", "property": "Mössbauer parameters", "of": {"nucleus": "119Sn"}, "method": {"name": "r²SCAN+rVV10", "program": "dft", "known_error": "In our tests its isomer shifts missed 27 measured ones by 0.12 mm/s on average, and its splittings were typically a quarter off, and too large for tin(II)."}, "notes": ["The parameters are for atoms at rest. Velocities are for the γ ray of 23.87 keV. The splitting has the sign of eQVzz, for the excited level's tabulated quadrupole moment Q of −132 mb (Stone, IAEA, INDC(NDS)-0833, 2021).", "The isomer shift is against CaSnO₃ or SnO₂, from the density at the nucleus by a straight line that is fitted to the measured shifts of 27 sites. How well it ranks similar crystals hasn't been tested.", "Spin–orbit coupling is left out, which can move the gradients at and beside Sn. In our tests it moved some heavy elements' by next to nothing, and Bi's in Bi₂Se₃ by over half.", "The remaining notes are on the crystal's structure and ground state.", "r²SCAN+rVV10 puts Cu's and Ag's filled d levels too high, so such a compound's gap is typically 1 to 2 eV too narrow, and can close."], "structure": {"cell": {"a": 6.805, "c": 13.794}, "sites": [["Rb", "2b", 0, 0, 0], ["Ag", "2c", "1/3", "2/3", 0.25], ["Sn", "2d", "2/3", "1/3", 0.25], ["Cl", "12i", 0.0312, 0.3837, 0.6464]], "relaxed_in": "r²SCAN+rVV10", "starting_structure": "a calculated one from the Alexandria database"}, "values": {"sites": {"Sn": {"isomer_shift_mm_per_s": 0.69, "quadrupole_splitting_mm_per_s": 0.03, "Vzz_1e21_V_per_m2": -0.34, "asymmetry": 0, "Vzz_axis": "along c"}}}, "ground_state": {"method": "r²SCAN+rVV10", "program": "dft", "energy_above_hull_meV_per_atom": 50, "magnetic_order": "none"}, "notes_on_the_results": {"notes": ["By Löwdin's projections, Sn's valence shell holds 1.05 s and 1.75 p electrons, of which the p orbital along the axis of Vzz holds 0.58 electrons, and the two across it 0.58 each on average. These counts move charge from anions to cations, so they compare only between sites with like neighbours, and to about 0.03 electron. In our tests an imbalance of under 0.2 electron followed the gradient poorly. In a few test crystals an s electron was worth about +3.6 mm/s of shift, and a p electron −0.4."]}, "run_times": {"this_property": ["r²SCAN+rVV10 single point with electric field gradients (18 atoms, 75 k-points): 58 s on 4 vCPUs (Intel Xeon).", "r²SCAN+rVV10 single point (18 atoms, 75 k-points): 63 s on 4 vCPUs (Intel Xeon).", "Together these used 8.1 vCPU-minutes."]}}